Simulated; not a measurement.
{"property": "binding energies and charge levels of a defect pair", "host": "SiGe, ordered as zinc blende (the real alloy is random)", "formula": "SiGe", "space_group": "F-43m", "defect": "P on a site of Si next to P on a site of Si", "symbol": "P_Si–P_Si", "method": "The defects' values and the gaps are calculated by DFT, and not measured. The main ones are the hybrid HSE06's, with r²SCAN's beside them where those were obtained. The program is the DFT code (and for some runs version 0.2.0), a plane-wave PAW code, at 420 eV, with one mean-value k-point in each supercell. In every functional the cell is held at r²SCAN's lattice, and the host's sites and the distances between them are r²SCAN's. At each charge r²SCAN relaxed many starts in the small cell (sites, bonds made or broken, spins and random moves), and the best of those in the main cell. HSE06 then relaxed the best few at the charges that might be stable, with further starts where a carrier might settle on one atom. In the main cell the lowest states' energies add r²SCAN's change from that k-point to a 2×2×2 mesh. Charged cells have Kumagai and Oba's correction (Phys. Rev. B 89, 195205), by our own code, with the static permittivity. Band edges are the perfect crystal's in the same functional, a hybrid's from a coarse mesh plus r²SCAN's change to a fine one, and they aren't shifted to the measured gap. As a check of the size, r²SCAN's lowest structures were relaxed again in the large cell. There is no spin–orbit coupling, dispersion term or vibrational energy. Each run's spin is collinear and fixed. Open shells with no net spin were tried only on dangling bonds in a covalent crystal, or where some moments had turned over by themselves. Holes on separate anions were mostly tried only with parallel spins, so their net spin is undecided.", "known_error": "Against 60 measured levels of pairs, most of them in Si and none a deep one in an oxide, this method's HSE06 missed by 0.09 eV on average and by at most 0.42, so close levels or spins may be in the wrong order, and 14 of the 60 came out metastable or at or beyond a band's edge. Against 18 measured binding energies HSE06 missed by 0.21 eV on average and by at most 0.74, nearly always binding too strongly. Other functionals' values weren't checked against measurements. Levels in wide-gap oxides and nitrides are probably less sure, since they move with the share of exact exchange. The large cell moved about 95% of r²SCAN's levels and bindings by 0.09 eV or less, though it tends to move a layered host's further. Searching 61 defects again, with three times the random moves, found a lower state in HSE06 for 5 of them, by 0.2 to 0.5 eV, and at 7 of 183 stable charges.", "definitions": "The two parts are nearest neighbours of their kinds of site, and an interstitial lies beside its partner or on an atom beside it. A binding energy is the separate parts' energy less the pair's, so it's positive where they attract. At a fixed charge the parts share it in the cheapest way that their counted states allow, which may leave a hole (h⁺) or an electron (e⁻) to the crystal. At a given Fermi level each has its own stable charge, and electrons come and go at that level. A neutral defect is the lowest of its neutral state and its charged ones with their carriers given to the crystal, at the band's edge or self-trapped. Each charge has the lowest sites, shape and spin that were found for it, so a level may join states on unlike sites. Levels are thermodynamic. Stable charges, structures and unlabelled values are HSE06's. A level at or just beyond an edge is of a localised state, and may lie inside the real gap, above all where HSE06's is too narrow. Another functional's values are for the same charges, from its own valence band, and may lie outside its own gap. They're left out where no such state was obtained in it, or its lowest isn't counted. A state isn't counted if a carrier has over 30% of its weight spread on the far half of the atoms, so shallow, hydrogen-like levels are missing, and such a donor or acceptor shows as charged across the gap. Nor is one in which the host breaks down at an extreme charge, by joining its anions with more holes than the parts bring or by further atoms leaving their sites, though most that have a milder charge's shape do count, as do most pairs with v_O at +2. Such states weren't searched in full. A state's energy is its cell's less the perfect cell's, with its electrons exchanged at the valence band's top and no reservoir for its atoms. Its nearest atoms are in Å from its middle. An atom's moment is the spin in its share of the cell, which can be a neighbour's dangling bond's. A small v is a vacancy.", "notes_with_values_in_HSE06_unless_they_name_another_method": ["Some of these results are doubtful; see the notes after them."], "band_gap_eV": {"HSE06": 1.1, "r2SCAN": 0.77}, "binding_energies": {"at_fixed_charge": [{"reaction": "P_Si(+1) + P_Si(+1) → P_Si–P_Si(+2)", "binding_eV": {"HSE06": -0.29, "r2SCAN": -0.28, "r2SCAN_in_the_large_cell": -0.28}}, {"reaction": "P_Si(+1) + P_Si(+1) + e⁻ → P_Si–P_Si(+1)", "binding_eV": {"HSE06": -0.11}}], "by_fermi_level_in_HSE06": [{"fermi_level": "the valence band's top", "reaction": "P_Si(+1) + P_Si(+1) → P_Si–P_Si(+2)", "binding_eV": {"HSE06": -0.29}}, {"fermi_level": "mid-gap", "reaction": "P_Si(+1) + P_Si(+1) → P_Si–P_Si(+2)", "binding_eV": {"HSE06": -0.29}}, {"fermi_level": "the conduction band's bottom", "reaction": "P_Si(+1) + P_Si(+1) + e⁻ → P_Si–P_Si(+1)", "binding_eV": {"HSE06": -0.11}}], "between_neutral_defects_in_HSE06": {"binding_eV": {"HSE06": -0.11}, "with_their_carriers_in_the_crystal": ["P_Si–P_Si(+1)", "P_Si(+1)"]}, "further_apart_in_r2SCAN": {"charge": 2, "about": "Some pairings beyond nearest neighbours, on the nearest pair's kinds of site, each relaxed once at its spin, with no search. A negative energy means that it's bound more strongly.", "pairings": [{"sites_apart_Å": 5.55, "energy_above_the_nearest_pair_eV": {"r2SCAN": -0.08}}]}}, "stable_charges_in_HSE06": [2, 1], "charge_transition_levels": [{"transition": "(+2/+1)", "above_valence_band_eV": {"HSE06": 0.92, "r2SCAN": 0.64, "r2SCAN_in_the_large_cell": 0.6}, "below_conduction_band_in_HSE06_eV": 0.17}], "levels_at_or_just_beyond_an_edge_in_HSE06": [{"transition": "(+1/0)", "above_valence_band_eV": {"HSE06": 1.12}, "below_conduction_band_in_HSE06_eV": -0.02}], "parts_alone": {"P_Si": {"stable_charges_in_HSE06": [1], "charge_transition_levels": []}}, "states": [{"method": "HSE06, with r²SCAN's change to the finer mesh in its energy", "charge": 2, "stable_for_fermi_levels_eV": [0.0, 0.92], "net_spin_μB": 0, "structure": "One P lies on a 4-fold site of Si, with 4 Ge at 2.41 to 2.42 Å. One P lies on a 4-fold site of Si, with 4 Ge at 2.41 to 2.43 Å. Those two atoms are 3.91 Å apart.", "energy_eV": {"HSE06": -239.944}, "of_which_Kumagai_Oba_correction_eV": 0.371, "nearest_atoms": ["P -1.38 1.38 0.00", "P 1.38 -1.38 0.00", "Ge -2.79 0.00 -1.38", "Ge 0.00 2.79 -1.38", "Ge 0.00 -2.79 -1.38", "Ge 2.79 0.00 -1.38", "Ge 0.00 0.00 1.42", "Ge -2.78 2.78 1.41", "Ge 2.78 -2.78 1.41"]}, {"method": "HSE06, with r²SCAN's change to the finer mesh in its energy", "charge": 1, "stable_for_fermi_levels_eV": [0.92, 1.1], "net_spin_μB": 1, "structure": "One P lies on a 4-fold site of Si, with 4 Ge at 2.40 to 2.42 Å. One P lies on a 4-fold site of Si, with 4 Ge at 2.40 to 2.41 Å. Those two atoms are 4.05 Å apart. Its largest moments, in μB, are 0.12 on Ge.", "energy_eV": {"HSE06": -239.021}, "of_which_Kumagai_Oba_correction_eV": 0.103, "nearest_atoms": ["P 1.43 0.00 -1.43", "P -1.43 0.00 1.43", "Ge -2.79 -1.39 0.02", "Ge 0.02 -1.39 -2.78", "Ge 2.79 -1.39 -0.02", "Ge -0.02 -1.39 2.79", "Ge 2.83 1.37 -2.82", "Ge -2.82 1.37 2.83", "Ge 0.01 1.32 0.01"]}, {"method": "HSE06, with r²SCAN's change to the finer mesh in its energy", "charge": 0, "stable_for_fermi_levels_eV": null, "net_spin_μB": 0, "structure": "One P lies on a 4-fold site of Si, with 4 Ge at 2.37 to 2.42 Å. One P lies on a 4-fold site of Si, with 4 Ge at 2.37 to 2.42 Å. Those two atoms are 4.23 Å apart.", "energy_eV": {"HSE06": -237.902}, "of_which_Kumagai_Oba_correction_eV": 0}], "search": {"charges_tried": [-2, -1, 0, 1, 2, 3, 4], "r2SCAN_relaxations_in_the_small_cell": 262, "r2SCAN_relaxations_in_the_main_cell": 20, "HSE06_relaxations": 8}, "host_crystal": {"lattice": "relaxed in r²SCAN", "primitive_cell_Å": ["2.7725 -2.7725 0.0000", "-2.7725 0.0000 -2.7724", "2.7725 2.7725 0.0000"], "atoms_Å": ["Ge 2.7725 2.7725 0.0000", "Si 1.3863 -1.3863 -1.3862"], "static_permittivity_in_r2SCAN_xx_yy_zz": [13.0, 13.0, 13.0], "supercells": {"small": {"atoms": 64, "nearest_image_Å": 11.1}, "main": {"atoms": 216, "nearest_image_Å": 16.6, "matrix": [[3, 6, 3], [3, 0, 3], [3, 0, -3]], "k_point": [0.23, -0.23, -0.25]}, "large": {"atoms": 512, "nearest_image_Å": 22.2}}}, "notes_on_the_results": {"notes_with_values_in_HSE06_unless_they_name_another_method": ["P_Si–P_Si(+2) is metastable: in r²SCAN the same atoms are 0.22 eV lower as another defect, which isn't counted and wasn't itself searched. There: One Ge lies on a 4-fold site of Si, with 1 P at 2.42 Å and 3 Ge at 2.45 to 2.47 Å. One P lies on a 4-fold site of Si, with 4 Ge at 2.40 to 2.41 Å. One P lies on a 4-fold site of Ge, with 3 Si at 2.34 to 2.35 Å and 1 Ge at 2.42 Å.", "P_Si–P_Si(0) is metastable: in r²SCAN the same atoms are 0.51 eV lower as another defect, which isn't counted and wasn't itself searched. There: One Ge lies on a 4-fold site of Si, with 1 P at 2.33 Å and 3 Ge at 2.42 to 2.46 Å. One P lies on a 4-fold site of Si, with 3 Ge at 2.33 to 2.35 Å and 1 P at 2.92 Å. One P lies 0.32 Å from a 4-fold site of Ge, with 2 Si at 2.24 to 2.25 Å and 1 Ge at 2.33 Å.", "In r²SCAN, at some Fermi levels, the atoms of P_Si–P_Si are lower as another defect of charge 0, which isn't counted. There: One Ge lies on a 4-fold site of Si, with 1 P at 2.33 Å and 3 Ge at 2.42 to 2.46 Å. One P lies on a 4-fold site of Si, with 3 Ge at 2.33 to 2.35 Å and 1 P at 2.92 Å. One P lies 0.32 Å from a 4-fold site of Ge, with 2 Si at 2.24 to 2.25 Å and 1 Ge at 2.33 Å.", "P_Si(+1) is metastable: in r²SCAN the same atoms are 0.15 eV lower as another defect, which isn't counted and wasn't itself searched. There: One P lies on a 4-fold site of Ge, with 3 Si at 2.35 Å and 1 Ge at 2.43 Å. One Ge lies on a 4-fold site of Si, with 1 P at 2.43 Å and 3 Ge at 2.45 to 2.46 Å. Those two atoms are 2.43 Å apart."]}, "run_times": ["search of many r²SCAN relaxations, four at a time, in the small cell, 9 runs (64 atoms): 636 to 1,303 s each on 16 vCPUs (AMD EPYC).", "r²SCAN relaxation, in the main cell, 22 runs: 5 to 9 s each on one H100.", "HSE06 band edges, in the primitive cell (2 atoms): 12 s on 32 vCPUs (AMD EPYC).", "r²SCAN band edges, in the primitive cell, 2 runs (2 atoms): 7 to 19 s each on 32 vCPUs (AMD EPYC).", "HSE06 relaxation, in the main cell, 9 runs: 10 to 318 s each on one H100.", "r²SCAN single point, in the main cell on 2×2×2 k-points, 15 runs: 7 to 14 s each on one H100.", "r²SCAN single point, in the main cell, 7 runs: 4 to 6 s each on one H100.", "r²SCAN relaxation, in the large cell, 4 runs: 13 to 26 s each on one H100."]}